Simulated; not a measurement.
{"formula": "C4H12N2S2Zn", "space_group": "C2/c", "property": "refractive index and optical absorption", "method": {"name": "r²SCAN+rVV10 by independent particles, moved to HSE06's gap, without excitons, local fields, phonons or spin–orbit coupling", "program": "dft", "known_error": "In our tests on three crystals of molecules or rare-gas atoms the refractive index was 6 to 9% too high, partly because their relaxed cells are denser than the measured ones."}, "notes": ["The onsets rest on HSE06's gap, which is too narrow in such crystals, and leave out excitons, which lower a real edge and so take back much of that error, or reverse it. In our two tests, that gap lay 0.3 and 0.4 eV above the measured edge of absorption.", "The remaining notes are on the crystal's structure and ground state.", "In a crystal of molecules, the gap in r²SCAN+rVV10 was typically 35 to 45% narrower than by G₀W₀ in our tests."], "structure": {"cell": {"a": 17.914, "b": 4.822, "c": 9.911, "beta": 107.48}, "sites": [["N", "8f", 0.0829, 0.034, 0.3799], ["H", "8f", 0.0744, 0.0935, 0.4733], ["H", "8f", 0.0833, 0.2159, 0.3257], ["H", "8f", 0.163, 0.2757, 0.9751], ["H", "8f", 0.1688, 0.0116, 0.6984], ["H", "8f", 0.2073, 0.0464, 0.4554], ["H", "8f", 0.226, 0.2969, 0.7828], ["Zn", "4e", 0, 0.7797, 0.25], ["C", "8f", 0.1599, 0.099, 0.9044], ["C", "8f", 0.1696, 0.1938, 0.7645], ["S", "8f", 0.0917, 0.4306, 0.6668]], "relaxed_in": "r²SCAN+rVV10", "starting_structure": "a measured one from the Crystallography Open Database"}, "values": {"refractive_index_at_long_wavelengths": 1.75, "electronic_permittivity": 3.06, "refractive_index_at_589_nm": 1.78, "refractive_index_at_589_nm_by_polarisation": {"perpendicular to the ab plane": 1.76, "along b": 1.77, "along a": 1.81}, "birefringence_at_long_wavelengths": 0.049, "birefringence_at_589_nm": 0.051, "abbe_number": 37, "onset_of_direct_absorption_at_1_per_μm_eV": 5.39, "onset_above_band_gap_eV": 0.18, "onset_of_direct_absorption_at_10_per_μm_eV": 5.6, "direct_absorption_at_589_nm_per_μm": 0, "efficiency_of_an_ideal_solar_cell_0.5_μm_thick_by_direct_absorption_percent": 0.0}, "ground_state": {"method": "r²SCAN+rVV10", "program": "dft", "energy_above_hull_meV_per_atom": 107, "magnetic_order": "none"}, "notes_on_the_results": {"notes": ["Every transition is moved up by 0.94 eV, which makes the least direct gap 5.31 eV, as in HSE06. The band gap in HSE06 is 5.20 eV, and without phonons nothing is absorbed between the two.", "The transition across r²SCAN+rVV10's least direct gap, at Γ, is weak: its Kane energy 2|p|²/m is 0.27 eV, as a mean over polarisations. The first transition at that point whose mean Kane energy is 1 eV or more lies 0.15 eV higher.", "Some polarisation reaches 1 per μm at 5.32 eV, and at 5.47 eV all of them do, a spread of 0.15 eV. The first polarisation lies along b and the last nearly perpendicular to the bc plane, 90° apart.", "Up to 12 eV, the mean ε₂, smoothed by 0.1 eV, has peaks of 1.4 at 6.0 eV, 3.8 at 8.8 eV and 3.6 at 9.7 eV.", "The remaining notes are on the crystal's structure and ground state.", "Its volume ends 6% smaller than in the measured structure from which it began. The calculation leaves out thermal and zero-point expansion."]}, "run_times": {"this_property": ["HSE06 single point with band energies (42 atoms, 16 k-points, bands at 5 k-points): 15 s on 16 vCPUs (AMD EPYC).", "r²SCAN+rVV10 single point with independent-particle optics (42 atoms, 48 k-points, 163 bands, k·p interpolation between the k-points): 34 s on 16 vCPUs (AMD EPYC).", "r²SCAN+rVV10 single point with independent-particle optics (42 atoms, 48 k-points, 1 k-point for the optics, 64 empty bands): 19 s on 16 vCPUs (AMD EPYC).", "Together these used 18 vCPU-minutes."]}}